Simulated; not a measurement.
{"formula": "ScMgIr2", "space_group": "P4/mmm", "property": "optical response and colour of a metal", "method": {"name": "r²SCAN", "program": "dft", "known_error": "In our tests on 21 metals, its reflectance near 633 nm missed the measured one by 4 percentage points in the median, but by 19 to 28 in copper, TiN and AuAl₂, and in an earlier test by 38 in VN."}, "notes": ["The spectrum is that of independent particles, without local fields or spin–orbit coupling. The free electrons' damping isn't calculated, but taken as 0.1 eV. The transitions between bands are smeared by 0.1 eV, and their lifetimes, which would smooth peaks and dips, are left out.", "A reflectance is a flat surface's at normal incidence, and the colour is that of its mirror reflection in daylight. They and ε are means over polarisations. The film is free-standing and has that mean ε, and the sunlight is AM1.5G. The sphere is far smaller than the wavelength, and a value for a range is a mean over photon energy.", "The lowest plasmon is taken as the first energy at which ε₁ rises through zero with an ε₂ under 2, or under 5 if that zero is sharp. The strongest peak of energy loss can lie far higher. Over 8 eV ε₁ often grazes zero, so the plasmon can be many eV wide, and another zero could have counted. Its energy hasn't been tested against measurement."], "structure": {"cell": {"a": 3.166, "c": 6.235}, "sites": [["Sc", "1a", 0, 0, 0], ["Mg", "1b", 0, 0, 0.5], ["Ir", "2h", 0.5, 0.5, 0.2555]], "relaxed_in": "r²SCAN", "starting_structure": "a calculated one from the Alexandria database"}, "values": {"unscreened_plasma_energy_of_free_electrons_eV": 6.91, "least_unscreened_plasma_energy_over_polarisations_eV": 6.71, "polarisation_of_plasmon_and_onset": "none, as they are those of the mean ε", "lowest_plasmon_eV": 14.46, "interband_onset_eV": null, "reflectance_percent": {"450 nm": 46, "550 nm": 55, "633 nm": 60, "650 nm": 61}, "permittivity_at_633_nm": {"ε1": -6.9, "ε2": 17}, "interband_ε2": {"0.5 eV": 23, "0.75 eV": 9.2, "1 eV": 8.8, "1.25 eV": 10, "1.5 eV": 20, "2 eV": 16, "3 eV": 8.2, "5 eV": 12}, "plasmonic_quality_−ε1/ε2_at_633_nm": 0.41, "colour_CIELAB": {"L*": 79, "a*": 0, "b*": 9, "C*": 9}, "sunlight_absorbed_by_an_opaque_piece_percent": 37, "daylight_through_a_10_nm_film_percent": 30, "width_of_hyperbolic_range_eV": 0.0, "absorption_of_a_small_sphere_in_water_um2_per_um3": {"400 to 700 nm": 22, "700 to 1350 nm": 6.2}, "mean_interband_ε2_from_800_to_2500_nm": 12}, "ground_state": {"method": "r²SCAN", "program": "dft", "energy_above_hull_meV_per_atom": 6, "magnetic_order": "none"}, "notes_on_the_results": {"notes": ["The free electrons' plasma energy is 6.91 eV (6.7 across c and 7.3 along c). The mean ε₁ first rises through zero at 3.05 eV, but with an ε₂ of 8.2 that is too damped to count as a plasmon. The lowest zero that is sharp, or has little loss, is the plasmon at 14.46 eV.", "Up to 8 eV, the mean ε₂ of the transitions between bands has local peaks of 23 at 1.6 eV and 14 at 4.7 eV. It is already over 1 at 0.3 eV, the lowest energy that is looked at, so no onset is given. A clear window, in which it stays under 1 just above the plasmon, is looked for only where the plasmon lies under 5 eV.", "At 633 nm, depending on the polarisation, it reflects 61% across c and 59% along c, a contrast of 2 points.", "Between 0.5 and 5 eV, a small sphere of it in water absorbs with its most prominent peak at 3.04 eV, where its cross-section for each volume is 34 μm² per μm³ and ε is −0.50 + 8.1i for the polarisation that absorbs most. By 5 eV that cross-section has risen further, to 45. The sphere's plasmon needs ε₁ near −3.5 and a small ε₂.", "From 4.61 eV to 4.95 eV, ε₁ is negative for one polarisation and positive for another, and that is the widest of several such stretches. But to count as hyperbolic it has to be larger in size than ε₂ in both, and no such range is 0.05 eV wide. Within that stretch it comes nearest at 4.79 eV, where ε is −2.0 + 13i across c and 2.4 + 15i along c."]}, "run_times": {"this_property": ["r²SCAN single point with independent-particle optics (4 atoms, 968 k-points, 35 empty bands, k·p interpolation between the k-points): 7.1 min on 4 vCPUs (AMD EPYC)."]}}